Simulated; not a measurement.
{"series": "A metal's adatom takes a ligand from the terrace and desorbs (the metal and its face: Ru on Ru(0001); the element that it takes: F; its other ligands, which are O atoms: 0; the atoms of that element on the cell's terrace: 9)", "what_changes": "the atoms of that element that it already has", "about": "These values are gathered from the members' own records, and the series may have further members that aren't given here. A pair of members is compared in the methods that have both. The methods disagree on it if two put it in opposite orders, each by more than any stated margin, and it's otherwise too close to tell if one is within that margin. Signs are counted likewise. A percentage is null where the mean size is within the margin. Agreement between methods doesn't show that they're right.", "quantities": [{"quantity": "the barrier to the ligand's uptake, from the lowest earlier minimum, in eV", "methods_and_checks": ["Plane-wave PAW DFT on slabs in the DFT code, with no zero-point terms. A learned potential proposed the structures, r²SCAN+rVV10 converged them, and any other method is a single point on those. This sort of step hasn't been checked against measurements. In a related check of 14 measured bonds of H, O, Cl and I atoms to metals, r²SCAN+rVV10 overbound by a mean 12% (28% in the four with a halogen), where RPBE erred by 5%. RPBE has no dispersion term, so can put a state that dispersion binds, as it does a large adsorbed molecule, far too high. The methods' agreement is therefore also counted without it. Each member's path starts from just one arrangement. So a difference of several tenths of an eV, or as much as a barrier itself, may only reflect the side from which the ligand comes, or a missed path."], "members": [{"member": "3", "note": "Its own record lists a doubt. Its path ends 0.44 eV above the lowest adsorbed product found.", "r²SCAN+rVV10": 0.24, "rev-vdW-DF2": 0.46, "RPBE": 0.27}, {"member": "4", "note": "Its own record lists a doubt.", "r²SCAN+rVV10": 0.68, "rev-vdW-DF2": 0.48, "RPBE": 0.49}, {"member": "5", "note": "No path was found. In its adsorbed product the adatom has lifted clear of the terrace, so that product isn't like one in which it stays."}], "agreement": {"margin": 0.03, "all methods but RPBE": {"on_each_member's_sign": {"agree": 2, "disagree": 0}, "on_each_pair's_order": {"agree": 0, "disagree": 0, "too_close_to_tell": 1}}, "all methods": {"on_each_member's_sign": {"agree": 2, "disagree": 0}, "on_each_pair's_order": {"agree": 0, "disagree": 0, "too_close_to_tell": 1}}, "rev-vdW-DF2 against r²SCAN+rVV10": {"on_each_member's_sign": {"agree": 2, "disagree": 0}, "on_each_pair's_order": {"agree": 0, "disagree": 0, "too_close_to_tell": 1}, "mean_difference": 0.01, "mean_absolute_difference_as_percent_of_the_mean_size": 45.7, "mean_absolute_difference_in_changes_between_members_as_percent_of_their_mean_size": 95.5}, "RPBE against r²SCAN+rVV10": {"on_each_member's_sign": {"agree": 2, "disagree": 0}, "on_each_pair's_order": {"agree": 1, "disagree": 0}, "mean_difference": -0.08, "mean_absolute_difference_as_percent_of_the_mean_size": 23.9, "mean_absolute_difference_in_changes_between_members_as_percent_of_their_mean_size": 50.0}}}, {"quantity": "the reaction energy of the ligand's uptake, to the lowest adsorbed product found, in eV", "methods_and_checks": ["Plane-wave PAW DFT on slabs in the DFT code, with no zero-point terms. A learned potential proposed the structures, r²SCAN+rVV10 converged them, and any other method is a single point on those. This sort of step hasn't been checked against measurements. In a related check of 14 measured bonds of H, O, Cl and I atoms to metals, r²SCAN+rVV10 overbound by a mean 12% (28% in the four with a halogen), where RPBE erred by 5%. RPBE has no dispersion term, so can put a state that dispersion binds, as it does a large adsorbed molecule, far too high. The methods' agreement is therefore also counted without it."], "members": [{"member": "3", "note": "Its own record lists a doubt.", "r²SCAN+rVV10": -0.44, "rev-vdW-DF2": -0.1, "RPBE": -0.21}, {"member": "4", "note": "Its own record lists a doubt.", "r²SCAN+rVV10": -0.08, "rev-vdW-DF2": -0.18, "RPBE": -0.13}, {"member": "5", "note": "Its own record lists a doubt. In its adsorbed product the adatom has lifted clear of the terrace, so that product isn't like one in which it stays.", "r²SCAN+rVV10": 0.33, "rev-vdW-DF2": 0.38, "RPBE": -0.37}], "agreement": {"margin": 0.03, "all methods but RPBE": {"on_each_member's_sign": {"agree": 3, "disagree": 0}, "on_each_pair's_order": {"agree": 2, "disagree": 1}}, "all methods": {"on_each_member's_sign": {"agree": 2, "disagree": 1}, "on_each_pair's_order": {"agree": 0, "disagree": 3}}, "rev-vdW-DF2 against r²SCAN+rVV10": {"on_each_member's_sign": {"agree": 3, "disagree": 0}, "on_each_pair's_order": {"agree": 2, "disagree": 1}, "mean_difference": 0.0967, "mean_absolute_difference_as_percent_of_the_mean_size": 57.6, "mean_absolute_difference_in_changes_between_members_as_percent_of_their_mean_size": 57.1}, "RPBE against r²SCAN+rVV10": {"on_each_member's_sign": {"agree": 2, "disagree": 1}, "on_each_pair's_order": {"agree": 1, "disagree": 2}, "mean_difference": -0.173, "mean_absolute_difference_as_percent_of_the_mean_size": 115.3, "mean_absolute_difference_in_changes_between_members_as_percent_of_their_mean_size": 120.8}}}, {"quantity": "the desorption energy of the lowest adsorbed product found, in eV", "methods_and_checks": ["Plane-wave PAW DFT on slabs in the DFT code, with no zero-point terms. A learned potential proposed the structures, r²SCAN+rVV10 converged them, and any other method is a single point on those. This sort of step hasn't been checked against measurements. In a related check of 14 measured bonds of H, O, Cl and I atoms to metals, r²SCAN+rVV10 overbound by a mean 12% (28% in the four with a halogen), where RPBE erred by 5%. RPBE has no dispersion term, so can put a state that dispersion binds, as it does a large adsorbed molecule, far too high. The methods' agreement is therefore also counted without it."], "members": [{"member": "3", "note": "Its own record lists a doubt.", "r²SCAN+rVV10": 3.48, "rev-vdW-DF2": 3.06, "RPBE": 1.25}, {"member": "4", "note": "Its own record lists a doubt.", "r²SCAN+rVV10": 3.87, "rev-vdW-DF2": 3.29, "RPBE": 1.22}, {"member": "5", "note": "Its own record lists a doubt. In its adsorbed product the adatom has lifted clear of the terrace, so that product isn't like one in which it stays.", "r²SCAN+rVV10": 4.36, "rev-vdW-DF2": 3.31, "RPBE": 1.86}], "agreement": {"margin": 0.03, "all methods but RPBE": {"on_each_member's_sign": {"agree": 3, "disagree": 0}, "on_each_pair's_order": {"agree": 2, "disagree": 0, "too_close_to_tell": 1}}, "all methods": {"on_each_member's_sign": {"agree": 3, "disagree": 0}, "on_each_pair's_order": {"agree": 1, "disagree": 0, "too_close_to_tell": 2}}, "rev-vdW-DF2 against r²SCAN+rVV10": {"on_each_member's_sign": {"agree": 3, "disagree": 0}, "on_each_pair's_order": {"agree": 2, "disagree": 0, "too_close_to_tell": 1}, "mean_difference": -0.683, "mean_absolute_difference_as_percent_of_the_mean_size": 17.5, "mean_absolute_difference_in_changes_between_members_as_percent_of_their_mean_size": 71.6}, "RPBE against r²SCAN+rVV10": {"on_each_member's_sign": {"agree": 3, "disagree": 0}, "on_each_pair's_order": {"agree": 2, "disagree": 0, "too_close_to_tell": 1}, "mean_difference": -2.46, "mean_absolute_difference_as_percent_of_the_mean_size": 63.0, "mean_absolute_difference_in_changes_between_members_as_percent_of_their_mean_size": 47.7}}}, {"quantity": "the reaction energy, to the product in the gas, in eV", "methods_and_checks": ["Plane-wave PAW DFT on slabs in the DFT code, with no zero-point terms. A learned potential proposed the structures, r²SCAN+rVV10 converged them, and any other method is a single point on those. This sort of step hasn't been checked against measurements. In a related check of 14 measured bonds of H, O, Cl and I atoms to metals, r²SCAN+rVV10 overbound by a mean 12% (28% in the four with a halogen), where RPBE erred by 5%. RPBE has no dispersion term, so can put a state that dispersion binds, as it does a large adsorbed molecule, far too high. The methods' agreement is therefore also counted without it."], "members": [{"member": "3", "note": "Its own record lists a doubt.", "r²SCAN+rVV10": 3.04, "rev-vdW-DF2": 2.97, "RPBE": 1.04}, {"member": "4", "note": "Its own record lists a doubt.", "r²SCAN+rVV10": 3.8, "rev-vdW-DF2": 3.11, "RPBE": 1.08}, {"member": "5", "note": "Its own record lists a doubt. In its adsorbed product the adatom has lifted clear of the terrace, so that product isn't like one in which it stays.", "r²SCAN+rVV10": 4.68, "rev-vdW-DF2": 3.7, "RPBE": 1.49}], "agreement": {"margin": 0.03, "all methods but RPBE": {"on_each_member's_sign": {"agree": 3, "disagree": 0}, "on_each_pair's_order": {"agree": 3, "disagree": 0}}, "all methods": {"on_each_member's_sign": {"agree": 3, "disagree": 0}, "on_each_pair's_order": {"agree": 3, "disagree": 0}}, "rev-vdW-DF2 against r²SCAN+rVV10": {"on_each_member's_sign": {"agree": 3, "disagree": 0}, "on_each_pair's_order": {"agree": 3, "disagree": 0}, "mean_difference": -0.58, "mean_absolute_difference_as_percent_of_the_mean_size": 15.1, "mean_absolute_difference_in_changes_between_members_as_percent_of_their_mean_size": 55.5}, "RPBE against r²SCAN+rVV10": {"on_each_member's_sign": {"agree": 3, "disagree": 0}, "on_each_pair's_order": {"agree": 3, "disagree": 0}, "mean_difference": -2.64, "mean_absolute_difference_as_percent_of_the_mean_size": 68.7, "mean_absolute_difference_in_changes_between_members_as_percent_of_their_mean_size": 72.6}}}]}